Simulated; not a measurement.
{"formula": "SrMg3I8", "space_group": "R-3m", "property": "Bader charges", "method": {"name": "r²SCAN+rVV10, with Bader's analysis of the density", "program": "our DFT code", "known_error": "In our tests on over 100 crystals, our DFT code's and VASP's mean charges of an element differed by 0.01 e in the median, and by about 0.3 e at most, in perchlorates, where our DFT code's match a calculation with all the electrons."}, "notes": ["A Bader charge is not an oxidation state: in a salt it's usually smaller, and in an alloy it also counts how the atoms share the space.", "Our own script averages the atoms' charges, and gives any maximum of the density on a bond between two like atoms of a non-metal or metalloid to those atoms.", "The values leave out spin–orbit coupling.", "The remaining notes are on the crystal's structure and ground state.", "The gap of a halide in r²SCAN+rVV10 is typically 25 to 35% too narrow, by our tests.", "With spin–orbit coupling a gap in r²SCAN+rVV10 is usually too narrow, so it needn't be nearer the real one than the gap without."], "values": {"mean_charges_e": {"Sr": 1.51, "Mg": 1.68, "I": -0.82}, "mean_basin_volumes_Å3": {"Sr": 19.1, "Mg": 6.8, "I": 50.5}}, "structure": {"cell": {"a": 8.629, "c": 20.82}, "sites": [["Sr", "3a", 0, 0, 0], ["Mg", "9e", 0.5, 0, 0], ["I", "6c", 0, 0, 0.254], ["I", "18h", 0.154, 0.846, 0.5842]], "relaxed_in": "r²SCAN+rVV10", "starting_structure": "a calculated one from the Alexandria database"}, "ground_state": {"method": "r²SCAN+rVV10", "program": "our DFT code", "energy_above_hull_meV_per_atom": 36, "magnetic_order": "none"}, "notes_on_the_results": {"notes": ["The remaining notes are on the crystal's structure and ground state.", "The crystal's relaxation began in space group C2/m with 12 atoms in the primitive cell, and ended within 0.03 Å of the higher symmetry of space group R-3m."]}, "run_times": {"this_property": ["Our DFT code, r²SCAN+rVV10 single point with Bader charges (12 atoms, 96 k-points): 19 s on 16 vCPUs (Intel Xeon)."]}}